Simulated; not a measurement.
{"material": "amorphous Ti₀.₇Al₀.₃O₁.₈₅ on InGaP₂", "family": "amorphous insulators on silicon, germanium and other cubic channels", "design": {"channel": "InGaP2", "host": "Ti", "guest": "Al", "share": 0.3, "nitrogen": 0}, "what": "one cell of amorphous Ti₀.₇Al₀.₃O₁.₈₅", "formula": "Al12Ti28O74", "method": "Quenched from the melt with the learned potential PET-MAD, which also gave the vibrations, and relaxed with its cell in r²SCAN (our DFT code). The gap with vibrations is from one snapshot, so its difference from the gap at rest is noisy. A gap is at Γ. It passes over one filled level for every 20 anions, and up to as many empty ones that are spread over fewer than ten atoms. The number of empty levels that are passed over is 1 in r²SCAN, 1 in HSE06, and in dielectric-dependent PBE0 1 at rest and 3 in the snapshot. So those four gaps may not all end on the same level. With 1 empty level passed over in each, and the same filled ones, the gaps would be 3.57, 4.79, 5.79 and 5.24 eV. Our DFT code is version 0.2.0, and VASP is version 6.6.1, in our patched build r10. PET-MAD gives forces in two ways, as the gradient of its energy and by a quicker direct prediction, which needn't agree with it. This cell was quenched with the gradient, and the glasses in the method's own check against measurements with the direct forces. The optical permittivity is from r²SCAN in VASP.", "check_against_measurements": {"summary": "This method failed its check, against internal photoemission from one group on 12 channels and photoemission from seven groups on silicon. Between channels, a change in the insulator's conduction edge over the channel's valence edge was 0.68 eV off (root mean square), where 0.5 was allowed and predicting no change gives 0.70. A change of insulator was 0.69 eV off for electrons, against 0.64, and 0.87 for holes, against 0.92. Without silica, both were about twice as far off as predicting no change. Against internal photoemission, the conduction edges of insulators other than silica lay 0.5 eV too low on silicon, on average, and 0.5 eV too high on germanium. Barriers for holes were 0.7 eV too high on average, and Al₂O₃'s and HfO₂'s on silicon 0.9 to 2.3 eV too high. Nine of the alloy channels weren't compared, SiGe among them. The channel's gap, which the barrier for electrons subtracts, is unchecked, as are the density, the permittivity and the bonds.", "properties": {}}, "caveats": ["By our own rule, a cell is partly crystallised if its cations' strongest Bragg peak is over half a perfect crystal's. Glassy ones have 0.15 to 0.4 of it, and some lie between.", "The hybrid's gaps of these glasses can miss those of real films by about 2 eV either way. Silica's is 9.9 eV against a measured 8.9 (Afanas'ev and Stesmans, 2000)."], "quench_ps": 15.0, "partly_crystallised": false, "density_g_cm3": 2.941, "optical_permittivity_zz": 3.668, "gap_ev": {"r2scan": 3.573, "hse06": 4.793, "dielectric_dependent_pbe0": 5.787, "dielectric_dependent_pbe0_with_vibrations": 5.49}, "cations": {"Al": {"anions_around": 4.333, "median_bond_angstrom": 1.791}, "Ti": {"anions_around": 4.893, "median_bond_angstrom": 1.87}}, "largest_force_left_ev_angstrom": 0.051, "structure_from_learned_potential": {"lattice_angstrom": [[11.732, 0.0, 0.0], [0.0, 11.732, 0.0], [0.0, 0.0, 11.732]], "sites_fractional": [["O", 0.0483, 0.7075, 0.7781], ["O", 0.6228, 0.6426, 0.6837], ["O", 0.9946, 0.8919, 0.6647], ["Ti", 0.8928, 0.7681, 0.1964], ["Al", 0.1402, 0.2164, 0.6573], ["O", 0.1839, 0.882, 0.5163], ["O", 0.7588, 0.3947, 0.0422], ["Ti", 0.371, 0.4523, 0.2734], ["Ti", 0.607, 0.8157, 0.3349], ["O", 0.9917, 0.2333, 0.6168], ["Al", 0.1169, 0.0118, 0.4775], ["O", 0.3217, 0.7518, 0.0848], ["O", 0.748, 0.8357, 0.7545], ["Al", 0.7062, 0.6262, 0.8101], ["Ti", 0.3595, 0.0895, 0.5491], ["Al", 0.3606, 0.3583, 0.5565], ["Ti", 0.8863, 0.1271, 0.5692], ["O", 0.4566, 0.7777, 0.362], ["Ti", 0.1748, 0.6283, 0.0577], ["O", 0.9109, 0.388, 0.8815], ["O", 0.6606, 0.2358, 0.897], ["O", 0.4311, 0.4139, 0.9064], ["Ti", 0.7444, 0.3631, 0.8927], ["Ti", 0.5293, 0.0947, 0.2467], ["O", 0.0307, 0.5785, 0.985], ["O", 0.624, 0.3803, 0.5007], ["O", 0.8572, 0.6341, 0.8196], ["Al", 0.8752, 0.9167, 0.751], ["O", 0.6645, 0.8276, 0.4792], ["Ti", 0.1165, 0.805, 0.6465], ["O", 0.5801, 0.1873, 0.3579], ["O", 0.7644, 0.4167, 0.2947], ["O", 0.6451, 0.7063, 0.9226], ["O", 0.4294, 0.2293, 0.5242], ["O", 0.3862, 0.0356, 0.6856], ["Ti", 0.6414, 0.4652, 0.3739], ["Ti", 0.6334, 0.8623, 0.8558], ["O", 0.052, 0.0891, 0.9674], ["O", 0.1326, 0.3534, 0.9944], ["O", 0.658, 0.0253, 0.862], ["O", 0.3514, 0.5942, 0.2441], ["O", 0.3731, 0.7567, 0.5699], ["O", 0.6059, 0.1613, 0.651], ["Ti", 0.3878, 0.7629, 0.7183], ["O", 0.5918, 0.1151, 0.1115], ["O", 0.7462, 0.7942, 0.234], ["O", 0.2085, 0.3373, 0.5818], ["O", 0.649, 0.613, 0.4199], ["O", 0.0065, 0.7749, 0.3406], ["O", 0.4995, 0.8484, 0.7831], ["Ti", 0.1135, 0.3494, 0.1842], ["Ti", 0.9689, 0.7125, 0.9103], ["O", 0.2482, 0.8469, 0.7454], ["O", 0.9647, 0.3922, 0.1307], ["Ti", 0.246, 0.8629, 0.0109], ["O", 0.8373, 0.662, 0.5785], ["O", 0.1824, 0.1087, 0.7685], ["O", 0.3071, 0.3663, 0.1534], ["O", 0.0909, 0.5292, 0.4166], ["Al", 0.2833, 0.996, 0.7834], ["Ti", 0.2237, 0.0833, 0.2113], ["O", 0.9319, 0.8876, 0.8915], ["Al", 0.0036, 0.4301, 0.987], ["O", 0.9148, 0.6017, 0.2344], ["O", 0.8307, 0.0546, 0.7049], ["O", 0.1443, 0.1952, 0.1501], ["O", 0.1381, 0.5177, 0.1864], ["O", 0.2639, 0.5324, 0.9867], ["O", 0.976, 0.908, 0.1623], ["O", 0.972, 0.0388, 0.485], ["O", 0.076, 0.6753, 0.579], ["O", 0.3182, 0.4268, 0.4246], ["Ti", 0.4847, 0.4949, 0.787], ["Ti", 0.3066, 0.377, 0.9941], ["Ti", 0.9582, 0.6152, 0.667], ["Ti", 0.7013, 0.1522, 0.766], ["O", 0.1286, 0.7688, 0.9689], ["O", 0.8235, 0.0609, 0.0332], ["Al", 0.3878, 0.7379, 0.2272], ["Ti", 0.8121, 0.4767, 0.1636], ["O", 0.3143, 0.9666, 0.9251], ["Al", 0.3354, 0.8387, 0.447], ["O", 0.8033, 0.2783, 0.7445], ["Al", 0.1653, 0.4053, 0.45], ["O", 0.2623, 0.8093, 0.3109], ["O", 0.2925, 0.2276, 0.939], ["O", 0.6536, 0.4824, 0.8315], ["Al", 0.6757, 0.0426, 0.0144], ["Ti", 0.9501, 0.9857, 0.0192], ["O", 0.1423, 0.0146, 0.3294], ["Ti", 0.1459, 0.2007, 0.906], ["O", 0.196, 0.9498, 0.1312], ["O", 0.7115, 0.5907, 0.1299], ["O", 0.4346, 0.4258, 0.6635], ["O", 0.0902, 0.2922, 0.787], ["O", 0.1206, 0.3233, 0.3328], ["O", 0.4, 0.6248, 0.7873], ["O", 0.5371, 0.7434, 0.1718], ["Ti", 0.6911, 0.6915, 0.5517], ["O", 0.1134, 0.7223, 0.1788], ["O", 0.1984, 0.1185, 0.5464], ["O", 0.5209, 0.4347, 0.2827], ["Ti", 0.0572, 0.6136, 0.2961], ["Ti", 0.6641, 0.7345, 0.0872], ["Al", 0.9481, 0.3356, 0.7377], ["O", 0.6542, 0.8906, 0.0218], ["O", 0.868, 0.7413, 0.0488], ["O", 0.371, 0.1092, 0.2316], ["Ti", 0.1158, 0.8581, 0.2651], ["O", 0.9663, 0.4665, 0.6663], ["O", 0.3848, 0.9826, 0.4487], ["O", 0.7683, 0.185, 0.4934], ["O", 0.5849, 0.9575, 0.2901], ["Ti", 0.6168, 0.2263, 0.503]]}, "structure_after_r2scan": {"lattice_angstrom": [[11.572, 0.073, -0.095], [0.073, 11.901, 0.202], [-0.095, 0.202, 11.68]], "sites_fractional": [["O", 0.051, 0.7092, 0.7778], ["O", 0.6254, 0.6516, 0.681], ["O", 0.9933, 0.8924, 0.6585], ["Ti", 0.8925, 0.7623, 0.1946], ["Al", 0.1429, 0.214, 0.6597], ["O", 0.1806, 0.8836, 0.511], ["O", 0.7551, 0.3922, 0.0433], ["Ti", 0.3644, 0.457, 0.2756], ["Ti", 0.6071, 0.8139, 0.3307], ["O", 0.9939, 0.2404, 0.6145], ["Al", 0.1143, 0.0153, 0.4747], ["O", 0.3215, 0.7502, 0.0862], ["O", 0.7487, 0.8452, 0.7529], ["Al", 0.7051, 0.6282, 0.8105], ["Ti", 0.3607, 0.0906, 0.5458], ["Al", 0.367, 0.3568, 0.56], ["Ti", 0.887, 0.1378, 0.5682], ["O", 0.4575, 0.7763, 0.3659], ["Ti", 0.1791, 0.6275, 0.0666], ["O", 0.9114, 0.3906, 0.8815], ["O", 0.6589, 0.2393, 0.8922], ["O", 0.4308, 0.4084, 0.9135], ["Ti", 0.7447, 0.3631, 0.8936], ["Ti", 0.5278, 0.0933, 0.2409], ["O", 0.0331, 0.5794, 0.9881], ["O", 0.6135, 0.3828, 0.4929], ["O", 0.8578, 0.6361, 0.8189], ["Al", 0.8779, 0.9218, 0.7477], ["O", 0.6692, 0.8266, 0.4742], ["Ti", 0.1175, 0.806, 0.6443], ["O", 0.5766, 0.1846, 0.3522], ["O", 0.7643, 0.416, 0.2974], ["O", 0.6452, 0.7091, 0.9201], ["O", 0.4304, 0.2297, 0.5213], ["O", 0.3886, 0.039, 0.6853], ["Ti", 0.639, 0.4708, 0.3683], ["Ti", 0.6341, 0.8663, 0.8523], ["O", 0.0557, 0.0848, 0.9697], ["O", 0.134, 0.3545, 0.9942], ["O", 0.6542, 0.0279, 0.8592], ["O", 0.3405, 0.599, 0.2487], ["O", 0.3686, 0.7557, 0.5717], ["O", 0.6102, 0.1657, 0.6461], ["Ti", 0.3885, 0.7595, 0.7203], ["O", 0.5907, 0.1132, 0.1051], ["O", 0.7447, 0.7896, 0.2297], ["O", 0.215, 0.3321, 0.5871], ["O", 0.6492, 0.615, 0.415], ["O", 0.0028, 0.7674, 0.3417], ["O", 0.4971, 0.8494, 0.7796], ["Ti", 0.1157, 0.347, 0.1895], ["Ti", 0.9705, 0.7127, 0.9104], ["O", 0.2499, 0.8493, 0.7454], ["O", 0.9647, 0.3947, 0.1309], ["Ti", 0.2439, 0.8617, 0.0113], ["O", 0.842, 0.6626, 0.574], ["O", 0.1867, 0.1087, 0.7728], ["O", 0.3022, 0.3624, 0.1627], ["O", 0.0868, 0.5226, 0.4245], ["Al", 0.2877, 0.994, 0.7833], ["Ti", 0.2179, 0.0776, 0.205], ["O", 0.9364, 0.8893, 0.8886], ["Al", 0.0048, 0.4337, 0.9871], ["O", 0.9131, 0.5979, 0.2346], ["O", 0.8356, 0.0614, 0.7054], ["O", 0.1375, 0.1958, 0.152], ["O", 0.1381, 0.5139, 0.1936], ["O", 0.2674, 0.5309, 0.998], ["O", 0.9735, 0.9019, 0.1629], ["O", 0.9689, 0.0485, 0.4847], ["O", 0.082, 0.6771, 0.5794], ["O", 0.3192, 0.4284, 0.4285], ["Ti", 0.4833, 0.4896, 0.7938], ["Ti", 0.3048, 0.3741, 0.0016], ["Ti", 0.9633, 0.6172, 0.6682], ["Ti", 0.7039, 0.1564, 0.7656], ["O", 0.126, 0.7673, 0.9723], ["O", 0.8236, 0.0565, 0.027], ["Al", 0.3871, 0.7379, 0.2316], ["Ti", 0.8121, 0.4733, 0.1633], ["O", 0.3182, 0.9631, 0.9269], ["Al", 0.3355, 0.8417, 0.4472], ["O", 0.8063, 0.2805, 0.7434], ["Al", 0.1658, 0.4008, 0.455], ["O", 0.2639, 0.8133, 0.3102], ["O", 0.2944, 0.2249, 0.9518], ["O", 0.6526, 0.4863, 0.8327], ["Al", 0.6735, 0.0377, 0.0121], ["Ti", 0.952, 0.981, 0.0168], ["O", 0.1361, 0.0121, 0.3253], ["Ti", 0.1486, 0.1982, 0.9099], ["O", 0.1897, 0.9455, 0.1287], ["O", 0.7115, 0.5889, 0.127], ["O", 0.439, 0.4224, 0.6683], ["O", 0.0918, 0.2895, 0.7886], ["O", 0.1235, 0.3197, 0.339], ["O", 0.4021, 0.6212, 0.7918], ["O", 0.5355, 0.7407, 0.174], ["Ti", 0.6931, 0.6903, 0.5464], ["O", 0.1151, 0.7181, 0.1863], ["O", 0.1967, 0.1166, 0.5466], ["O", 0.5168, 0.4443, 0.274], ["Ti", 0.0563, 0.6082, 0.3005], ["Ti", 0.6619, 0.7328, 0.0848], ["Al", 0.9502, 0.3389, 0.7378], ["O", 0.6523, 0.8885, 0.0195], ["O", 0.867, 0.7411, 0.0452], ["O", 0.3669, 0.1032, 0.2255], ["Ti", 0.1115, 0.8547, 0.2693], ["O", 0.9726, 0.4704, 0.669], ["O", 0.3844, 0.9828, 0.4495], ["O", 0.7711, 0.2002, 0.4852], ["O", 0.5817, 0.9555, 0.2842], ["Ti", 0.6157, 0.2296, 0.4951]]}, "run_times": ["r²SCAN and HSE06 on the channel's crystal in our DFT code (8 atoms): 85 s on 16 vCPUs (Intel Xeon).", "melt and quench of the insulator on the channel with PET-MAD, 10 runs (234 atoms): 508 to 1,256 s each on 16 vCPUs (AMD EPYC, Intel Xeon).", "r²SCAN relaxation of the stack in our DFT code, 10 runs (234 atoms): 165 to 894 s each on 16 vCPUs (AMD EPYC, Intel Xeon).", "melt, quench and vibrations of the glass with PET-MAD, on its energy's gradient, 6 runs (114 atoms): 4,438 to 4,756 s each on 4 vCPUs (AMD EPYC).", "r²SCAN relaxation of the glass in our DFT code, 6 runs (114 atoms): 216 to 550 s each on 16 vCPUs (AMD EPYC, Intel Xeon).", "levels of the glass in our DFT code, once with HSE06 and twice with dielectric-dependent PBE0, 6 runs (114 atoms): 362 to 529 s each on 16 vCPUs (AMD EPYC, Intel Xeon)."]}